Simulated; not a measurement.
{"title": "Sb in place of As, by its depth in GaAs(110)", "sort": "surface segregation", "process": "epitaxy on GaAs from the vapour, or its doping, pretreatment or contamination", "equation": "Sb (deep) + As (shallow) → Sb (shallow) + As (deep)", "surface": "GaAs(110): unreconstructed, and the face of cleavage rather than the usual one of growth. It is clean.", "series": [{"series": "surface segregation, as the face changes (dopant: Sb; its sublattice: anion sites; crystal: GaAs; cover: none)", "what_changes": "the face", "here": "(110)"}, {"series": "surface segregation, as the dopant changes (its sublattice: anion sites; crystal: GaAs; face: (110); cover: none)", "what_changes": "the dopant", "here": "Sb"}, {"series": "surface segregation, as the crystal changes (dopant: Sb; its sublattice: anion sites; face: (110); cover: none)", "what_changes": "the crystal", "here": "GaAs"}, {"series": "surface segregation, as the strain changes (dopant: Sb; its sublattice: anion sites; crystal: GaAs; face: (110); cover: none)", "what_changes": "the strain", "here": "none"}], "method": {"slab": "The slab has 9 atomic layers, and was built at the bulk's r²SCAN+rVV10 lattice constants. Its lowest layer is held, as is the underside's ending of H. The top's reconstruction and cover were chosen, and weren't tested against others. The dopant was relaxed from the lattice's sites. No other form, such as an interstitial, was searched for. For this record DFT relaxed all but the 24 held atoms of the slab's 120 (Ga₅₄SbAs₅₃H₁₂), in a periodic cell of 11.98 by 11.30 Å at 90° (1.35 nm²) that is 30 Å high.", "dft": "Plane-wave PAW DFT in our DFT code, with a cutoff of 510 eV (around which the plane waves fade out), a 2×2 mesh of k-points shifted from Γ by 0.5 and 0.5 of a step, Gaussian smearing of 0.02 eV and a dipole correction. Structures were converged on r²SCAN+rVV10's own forces, to 0.03 eV/Å unless a doubt says otherwise, by our optimiser, in which a learned potential only chooses the next point. Each energy is then a single point with a search for lower electronic states, magnetic ones included. The values in HSE06-D3(BJ), rev-vdW-DF2, RPBE and ωB97M-V are such single points on r²SCAN+rVV10's structures, and not those methods' own minima or saddles. RPBE has no dispersion term, so can put a state that dispersion binds, as it does a large adsorbed molecule, far too high.", "search": "Each slab was relaxed by DFT from the built lattice, with no search for rebuilt forms, so a lower form may exist."}, "known_errors": ["This sort of step missed our check against measurements. Against 6 measured segregation enthalpies on Si(001) and Ge(001), r²SCAN+rVV10 was off by 0.29 eV on average (53% of their mean size), and too low in 4. On the same structures the error was 0.30 eV (53%) in HSE06-D3(BJ), 0.26 eV (47%) in rev-vdW-DF2, 0.28 eV (51%) in RPBE. Of 9 differences over 0.3 eV between those cases, r²SCAN+rVV10 had the right sign in 8, and was off by 0.39 eV (72%) on average. The references are all one laboratory's, from growth that may not have reached equilibrium, and no compound was checked.", "On our structures, mostly of non-metals, VASP's single points repeated 133 of r²SCAN+rVV10's barriers to 0.008 eV on average (1% of their mean size), and 159 reaction energies to 0.012 eV (1%). A finer k-mesh moved such values by under 0.01 eV on average (under 1%), and by 0.17 eV at most.", "Segregation energies can depend more on the k-mesh than that average, where the dopant gives a carrier. A dopant can also give its carrier to the surface's own states, and its energy then needn't have levelled off by the deep reference's layer.", "Energies are electronic ones, extrapolated to no smearing, with no zero-point, thermal or entropy terms and no spin–orbit coupling. They hold for this slab and coverage, and the slab's size wasn't varied for this case."], "values": [{"quantity": "segregation energy to the top atomic layer", "definition": "The neutral slab's energy with the Sb atom there, less that with it in the sixth atomic layer, so it's negative where the shallower site is favoured. There is one Sb atom to 135 Å² of the face, so neither state is the dilute bulk's.", "eV": {"r²SCAN+rVV10": -0.39, "HSE06-D3(BJ)": -0.32, "rev-vdW-DF2": -0.39, "RPBE": -0.41, "ωB97M-V": -0.34}, "agreement": "The slab's 4 methods with dispersion agree on the sign, and span 0.07 eV, or 18% of r²SCAN+rVV10's value. RPBE, without dispersion, has the same sign as r²SCAN+rVV10."}, {"quantity": "segregation energy to the second atomic layer", "definition": "As for the value before, at this site.", "eV": {"r²SCAN+rVV10": -0.06, "HSE06-D3(BJ)": -0.04, "rev-vdW-DF2": -0.08, "RPBE": -0.08, "ωB97M-V": -0.04}, "agreement": "The slab's 4 methods with dispersion agree on the sign, and span 0.04 eV. RPBE, without dispersion, has the same sign as r²SCAN+rVV10."}, {"quantity": "segregation energy to the third atomic layer", "definition": "As for the value before, at this site.", "eV": {"r²SCAN+rVV10": -0.08, "HSE06-D3(BJ)": -0.07, "rev-vdW-DF2": -0.08, "RPBE": -0.1, "ωB97M-V": -0.08}, "agreement": "The slab's 4 methods with dispersion agree on the sign, and span 0.01 eV. RPBE, without dispersion, has the same sign as r²SCAN+rVV10."}, {"quantity": "segregation energy to the fourth atomic layer", "definition": "As for the value before, at this site.", "eV": {"r²SCAN+rVV10": -0.02, "HSE06-D3(BJ)": -0.02, "rev-vdW-DF2": -0.01, "RPBE": -0.01, "ωB97M-V": -0.01}, "agreement": "The slab's 4 methods with dispersion agree on the sign, and span 0.01 eV."}], "states": {"about": "All of these are r²SCAN+rVV10's, unless a key names another method. An atom's number is its place in the cell, and a bonded neighbour is any atom within about 1.3 times the sum of the covalent radii, which at a saddle can be a mere contact. A slab's gap and edges are those of the whole thin slab at its k-points, surface states and underside included, so they aren't the material's own. Those points omit Γ, so they can overstate even the slab's gap, and serve only to compare states. The dipole is the whole cell's, and is positive where its positive end is on top.", "each": [{"state": "Sb in the top atomic layer", "formula": "Ga₅₄SbAs₅₃H₁₂", "forms_relaxed_by_dft": 1, "bonded_neighbours_Å": {"Sb2": "Ga5 2.59, Ga4 2.59, Ga14 2.67"}, "bader_charges_e": {"Sb2": -0.28}, "gap_eV": {"r²SCAN+rVV10": 1.57, "HSE06-D3(BJ)": 1.94}, "band_edges_from_the_vacuum_eV": {"r²SCAN+rVV10": {"highest_filled": -5.34, "lowest_empty": -3.76}, "HSE06-D3(BJ)": {"highest_filled": -5.5, "lowest_empty": -3.56}}, "dipole_e_Å": -0.12, "positions_Å": "Sb2 3.99 1.12 23.74; Ga4 1.92 2.40 22.85; Ga5 6.07 2.40 22.85; Ga14 3.99 -0.07 21.35"}, {"state": "Sb in the second atomic layer", "formula": "Ga₅₄SbAs₅₃H₁₂", "forms_relaxed_by_dft": 1, "bonded_neighbours_Å": {"Sb17": "Ga5 2.58, Ga20 2.59, Ga21 2.59, Ga29 2.62"}, "bader_charges_e": {"Sb17": -0.4}, "gap_eV": {"r²SCAN+rVV10": 1.55, "HSE06-D3(BJ)": 1.91}, "band_edges_from_the_vacuum_eV": {"r²SCAN+rVV10": {"highest_filled": -5.32, "lowest_empty": -3.77}, "HSE06-D3(BJ)": {"highest_filled": -5.48, "lowest_empty": -3.56}}, "dipole_e_Å": -0.12, "positions_Å": "Ga5 5.99 2.17 22.98; Sb17 5.99 4.16 21.34; Ga20 3.90 5.69 21.39; Ga21 8.08 5.69 21.39; Ga29 5.99 2.68 19.18"}, {"state": "Sb in the third atomic layer", "formula": "Ga₅₄SbAs₅₃H₁₂", "forms_relaxed_by_dft": 1, "bonded_neighbours_Å": {"Sb26": "Ga29 2.59, Ga28 2.59, Ga38 2.59, Ga14 2.62"}, "bader_charges_e": {"Sb26": -0.43}, "gap_eV": {"r²SCAN+rVV10": 1.53, "HSE06-D3(BJ)": 1.9}, "band_edges_from_the_vacuum_eV": {"r²SCAN+rVV10": {"highest_filled": -5.33, "lowest_empty": -3.79}, "HSE06-D3(BJ)": {"highest_filled": -5.48, "lowest_empty": -3.58}}, "dipole_e_Å": -0.13, "positions_Å": "Ga14 3.99 -0.13 21.51; Sb26 3.99 1.30 19.32; Ga28 1.90 2.82 19.25; Ga29 6.09 2.82 19.25; Ga38 3.99 -0.16 17.17"}, {"state": "Sb in the fourth atomic layer", "formula": "Ga₅₄SbAs₅₃H₁₂", "forms_relaxed_by_dft": 1, "bonded_neighbours_Å": {"Sb41": "Ga44 2.58, Ga45 2.58, Ga29 2.58, Ga53 2.58"}, "bader_charges_e": {"Sb41": -0.41}, "gap_eV": {"r²SCAN+rVV10": 1.54, "HSE06-D3(BJ)": 1.91}, "band_edges_from_the_vacuum_eV": {"r²SCAN+rVV10": {"highest_filled": -5.32, "lowest_empty": -3.78}, "HSE06-D3(BJ)": {"highest_filled": -5.48, "lowest_empty": -3.57}}, "dipole_e_Å": -0.13, "positions_Å": "Ga29 5.99 2.66 19.38; Sb41 5.99 4.15 17.27; Ga44 3.89 5.65 17.28; Ga45 8.09 5.65 17.28; Ga53 5.99 2.66 15.17"}, {"state": "Sb in the sixth atomic layer", "formula": "Ga₅₄SbAs₅₃H₁₂", "forms_relaxed_by_dft": 1, "bonded_neighbours_Å": {"Sb65": "Ga77 2.57, Ga69 2.58, Ga68 2.58, Ga53 2.58"}, "bader_charges_e": {"Sb65": -0.42}, "gap_eV": {"r²SCAN+rVV10": 1.54, "HSE06-D3(BJ)": 1.9}, "band_edges_from_the_vacuum_eV": {"r²SCAN+rVV10": {"highest_filled": -5.32, "lowest_empty": -3.78}, "HSE06-D3(BJ)": {"highest_filled": -5.48, "lowest_empty": -3.57}}, "dipole_e_Å": -0.13, "positions_Å": "Ga53 5.99 2.66 15.40; Sb65 5.99 4.15 13.30; Ga68 3.89 5.65 13.27; Ga69 8.09 5.65 13.27; Ga77 5.99 2.66 11.20"}]}, "run_times": ["r²SCAN+rVV10 relaxation in our DFT code, with the learned potential PET-MAD choosing the steps, 5 runs (120 atoms): 137 to 621 s each on 16 vCPUs (AMD EPYC, Intel Xeon).", "r²SCAN+rVV10 single point in our DFT code, with a search for lower electronic states, 5 runs (120 atoms): 329 to 743 s each on 16 vCPUs (AMD EPYC, Intel Xeon).", "rev-vdW-DF2 single point in our DFT code, with a search for lower electronic states, 5 runs (120 atoms): 164 to 518 s each on 16 vCPUs (AMD EPYC, Intel Xeon, Intel Xeon 6975P-C).", "RPBE single point in our DFT code, with a search for lower electronic states, 5 runs (120 atoms): 129 to 284 s each on 16 vCPUs (AMD EPYC, Intel Xeon).", "HSE06-D3(BJ) single point in our DFT code, with a search for lower electronic states, 5 runs (120 atoms): 889 to 3,555 s each on 32 vCPUs (AMD EPYC, Intel Xeon).", "ωB97M-V single point in our DFT code, with a search for lower electronic states, 5 runs (120 atoms): 2,480 to 3,459 s each on 32 vCPUs (AMD EPYC, Intel Xeon)."]}